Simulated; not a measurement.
{"formula": "BaHf(BO3)2", "space_group": "R-3c", "property": "point defect", "of": {"defect": "Gd on Ba's site"}, "method": {"name": "HSE06 supercell at one k-point, with the atoms held where r²SCAN left them after a search in PBEsol, and corrected for its size, with the 4f electrons of Gd held in the core, as many as Gd³⁺ has", "program": "VASP 6.6.1, with our DFT code for the band gap and the permittivities, and pydefect 0.10.1 for the correction", "known_error": "This sort of defect wasn't checked systematically, but donors' levels deeper than 0.1 eV were 0.3 eV from measured ones on average, and anion vacancies' 0.5 eV; any level at which the 4f shell of Gd gains or loses an electron is missing, and so is any charge that needs one."}, "notes": ["Charges from +1 to −3 were calculated, in a supercell of 80 atoms whose images lie 10.3 Å apart. There, at one mean-value k-point, away from Γ, VASP relaxed 20 defect structures with PBEsol, and then, with r²SCAN, the best at each charge that the defect held. A relaxation stops, often at its first step in the second functional, once it is predicted to gain under 4 meV more in the first or 8 meV in the second, and that gain is counted. One that runs out of steps may have up to 50 meV left. The size correction (after Kumagai and Oba) uses a static permittivity of 11.3 to 12.9 by axis.", "The 4f electrons of Gd are held in the core, so any band edge, level or trapping that they would bring is left out.", "This Gd has its usual valence at a charge of +1, so at −1 and −3 the last electrons may be trapped on the host's atoms beside it. Only the nearest neighbours are listed, so longer bonds may be left out.", "The remaining notes are on the crystal's structure and ground state.", "The gap in r²SCAN is typically 20 to 30% too narrow, by our tests."], "caution": "Some of these results are doubtful; see the notes after them.", "values": {"host_band_gap_eV": 6.59, "stable_charges": [1, -1, -3], "transition_levels": [{"charges": "+1/-1", "above_valence_band_eV": 5.23, "below_conduction_band_eV": 1.36}, {"charges": "-1/-3", "above_valence_band_eV": 5.91, "below_conduction_band_eV": 0.68}]}, "structure": {"cell": {"a": 5.155, "c": 33.952}, "sites": [["Ba", "6a", 0, 0, 0.25], ["Hf", "6b", 0, 0, 0], ["B", "12c", 0, 0, 0.1312], ["O", "36f", 0.0334, 0.4593, 0.2971]], "relaxed_in": "r²SCAN", "starting_structure": "a measured one from the Crystallography Open Database"}, "ground_state": {"method": "r²SCAN", "program": "our DFT code", "energy_above_hull_meV_per_atom": 0, "magnetic_order": "none"}, "notes_on_the_results": {"notes": ["VASP then ran HSE06 on five of the defect's structures and on the perfect cell, with the atoms held. Those are the states that were stable in r²SCAN or might become so, and the hybrid hasn't tested any other charge. The valence-band top is the perfect cell's highest level, moved by r²SCAN's step from its k-point to the true top, and the gap of 6.6 eV is HSE06's by our DFT code. These values leave out spin–orbit coupling, which narrows the ground state's gap by 0.02 eV.", "As the Fermi level rises through the gap, the defect's charge goes from +1 to −1, then −3. (+1/−1) lies 5.23 eV above the valence-band top and 1.36 eV below the conduction-band bottom. It takes more than one electron at once (negative U), and there the charge 0 lies 0.18 eV higher. (−1/−3) lies 5.91 eV above the valence-band top and 0.68 eV below the conduction-band bottom. It takes more than one electron at once (negative U), and there the charge −2 lies 0.38 eV higher.", "Counting from the valence-band top, the study from r²SCAN's energies, in the same gap, has (+1/−1) at 5.17 eV; (−1/−3) at 5.81 eV.", "At a charge of +1, it has 6 O at 2.37 to 2.44 Å and 4 B at 2.80 to 3.41 Å, where Ba had 12 O at 2.79 to 3.29 Å and 6 B at 3.39 Å (of which 2 B are now 4.07 Å away and 6 O are now 3.55 to 3.81 Å away), and lies 0.8 Å off the site. At a charge of −1, it has 6 O at 2.32 to 3.40 Å and 4 B at 2.76 to 3.31 Å, where Ba had 12 O at 2.79 to 3.29 Å and 6 B at 3.39 Å (of which 3 B are now 3.60 to 4.21 Å away and 6 O are now 3.01 to 4.08 Å away), and lies 0.9 Å off the site. At a charge of −3, it has 6 O at 2.26 to 2.90 Å and 4 B at 2.84 to 3.55 Å, where Ba had 12 O at 2.79 to 3.29 Å and 6 B at 3.39 Å (of which 2 B are now 3.69 to 4.18 Å away and 6 O are now 3.19 to 4.08 Å away), and lies 0.8 Å off the site.", "In the study in r²SCAN, the last electron at a charge of −3 is bound hardly more deeply, if at all, than one that traps itself in the perfect crystal, which gains 0.84 eV with its self-interaction avoided. So it may belong or pass to the host, and that charge may not be stable. HSE06 often makes so wide a gap too narrow, by a few tenths of an eV or, in the widest, by over 2 eV, so levels may lie further from one edge or both than is given, and one just inside the true gap may be missed.", "The remaining notes are on the crystal's structure and ground state.", "The crystal's relaxation began in space group R3c with 20 atoms in the primitive cell, and ended within 0.03 Å of the higher symmetry of space group R-3c."]}, "run_times": {"this_property": ["Our DFT code, r²SCAN single point, 2 runs (20 atoms): 16 s (49 k-points) and 29 s (196 k-points) on 4 vCPUs (Intel Xeon).", "Our DFT code, HSE06 single point with band energies (20 atoms, 25 k-points, bands at 1 k-point): 49 s on 16 vCPUs (AMD EPYC).", "Our DFT code, r²SCAN single point with band energies (20 atoms, 100 k-points, bands at 4 k-points): 16 s on 4 vCPUs (AMD EPYC).", "Our DFT code, r²SCAN DFPT Γ-point phonons, permittivity and Born charges with their ground state (20 atoms, 49 k-points, further k-points of its own for the field's response): 3.3 min on 4 vCPUs (Intel Xeon 6975P-C).", "pydefect, finite-size charge corrections, 26 runs: 1 to 5 s each on 4 vCPUs, summing to 57 s.", "Its runs, timed or not, include those on the perfect crystal, and the semilocal search for the defect's structures."]}}